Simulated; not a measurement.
{"formula": "Rh2CoGa", "space_group": "P4/mmm", "property": "optical response and colour of a metal", "method": {"name": "r²SCAN", "program": "dft", "known_error": "In our tests on 21 metals, its reflectance near 633 nm missed the measured one by 4 percentage points in the median, but by 19 to 28 in copper, TiN and AuAl₂, and in an earlier test by 38 in VN."}, "notes": ["The spectrum is that of independent particles, without local fields or spin–orbit coupling. The free electrons' damping isn't calculated, but taken as 0.1 eV. The transitions between bands are smeared by 0.1 eV, and their lifetimes, which would smooth peaks and dips, are left out.", "A reflectance is a flat surface's at normal incidence, and the colour is that of its mirror reflection in daylight. They and ε are means over polarisations. The film is free-standing and has that mean ε, and the sunlight is AM1.5G. The sphere is far smaller than the wavelength, and a value for a range is a mean over photon energy.", "These are the figures of the magnetic order that is given, and can change much with that order. The plasma energy and colour can be far off if the moments are false.", "The lowest plasmon is taken as the first energy at which ε₁ rises through zero with an ε₂ under 2, or under 5 if that zero is sharp. The strongest peak of energy loss can lie far higher. Over 8 eV ε₁ often grazes zero, so the plasmon can be many eV wide, and another zero could have counted. Its energy hasn't been tested against measurement.", "The remaining notes are on the crystal's structure and ground state.", "r²SCAN puts the magnetic metals Cr, Fe and Co too low in energy beside many of their compounds, so one that has been made can seem unstable, most of all where that element is among its competing phases.", "r²SCAN can give a metal moments that are too large, or that the real one lacks, and can choose the wrong order."], "values": {"unscreened_plasma_energy_of_free_electrons_eV": 4.45, "least_unscreened_plasma_energy_over_polarisations_eV": 4.33, "polarisation_of_plasmon_and_onset": "none, as they are those of the mean ε", "lowest_plasmon_eV": 19.32, "interband_onset_eV": null, "reflectance_percent": {"450 nm": 53, "550 nm": 53, "633 nm": 56, "650 nm": 57}, "permittivity_at_633_nm": {"ε1": -0.71, "ε2": 22}, "interband_ε2": {"0.5 eV": 54, "0.75 eV": 34, "1 eV": 28, "1.25 eV": 26, "1.5 eV": 26, "2 eV": 22, "3 eV": 15, "5 eV": 5.9}, "plasmonic_quality_−ε1/ε2_at_633_nm": 0.03, "colour_CIELAB": {"L*": 78, "a*": 2, "b*": 1, "C*": 2}, "sunlight_absorbed_by_an_opaque_piece_percent": 42, "daylight_through_a_10_nm_film_percent": 22, "width_of_hyperbolic_range_eV": 0.0, "absorption_of_a_small_sphere_in_water_um2_per_um3": {"400 to 700 nm": 14, "700 to 1350 nm": 5.0}, "mean_interband_ε2_from_800_to_2500_nm": 31}, "structure": {"cell": {"a": 4.214, "c": 2.992}, "sites": [["Rh", "2e", 0, 0.5, 0.5], ["Co", "1a", 0, 0, 0], ["Ga", "1c", 0.5, 0.5, 0]], "relaxed_in": "r²SCAN", "starting_structure": "a calculated one from the Alexandria database"}, "ground_state": {"method": "r²SCAN", "program": "dft", "energy_above_hull_meV_per_atom": 5, "magnetic_order": "ferromagnetic"}, "notes_on_the_results": {"notes": ["The free electrons' plasma energy is 4.45 eV (4.3 across c and 4.7 along c). The mean ε₁ first rises through zero at 1.15 eV, but with an ε₂ of 28 that is too damped to count as a plasmon. The lowest zero that is sharp, or has little loss, is the plasmon at 19.32 eV.", "Up to 8 eV, the mean ε₂ of the transitions between bands has a local peak of 6.7 at 6.6 eV. It is already over 1 at 0.3 eV, the lowest energy that is looked at, so no onset is given. A clear window, in which it stays under 1 just above the plasmon, is looked for only where the plasmon lies under 5 eV.", "The absorption of a small sphere of it in water has no strong, clear peak between 0.5 and 5 eV, but rises to 73 μm² per μm³ by 5 eV. The sphere's plasmon needs ε₁ near −3.5 and a small ε₂.", "From 7.39 eV to 8 eV, the highest that is looked at, ε₁ is negative for one polarisation and positive for another, and that is the widest of several such stretches. But to count as hyperbolic it has to be larger in size than ε₂ in both, and no such range is 0.05 eV wide. Within that stretch it comes nearest at 7.93 eV, where ε is −0.39 + 4.8i across c and 0.43 + 5.3i along c."]}, "run_times": {"this_property": ["r²SCAN single point with independent-particle optics (4 atoms, 3,872 k-points, 33 empty bands, spin-polarised): 17 min on 4 vCPUs (AMD EPYC)."]}}